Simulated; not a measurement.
{"series": "The ions of TaBr3X (X doubly bound), in the gas", "what_changes": "the ligand X", "about": "These values are gathered from the members' own records, and the series may have further members that aren't given here. A pair of members is compared in the methods that have both. The methods disagree on it if two put it in opposite orders, each by more than any stated margin, and it's otherwise too close to tell if one is within that margin. Signs are counted likewise. A percentage is null where the mean size is within the margin. Agreement between methods doesn't show that they're right.", "quantities": [{"quantity": "the vertical ionisation energy, in eV", "methods_and_checks": ["Single points in PySCF, in a triple-zeta basis with diffuse functions (quadruple zeta for CCSD(T)), on ωB97X-D3(BJ) structures, with a shared spin–orbit shift and, unless the value is vertical, zero-point energy. A member may never have been made. The check that follows covers only the members that are marked as within it. On 24 measured vertical ionisation energies of transition metals' compounds (d⁰ and d¹⁰ halides and oxides, metallocenes and two carbonyls), ωB97M-V is off by a mean of 0.22 eV (2.3%), which passes the limit of 5% that was set beforehand, as do its trends."], "members": [{"member": "Ta(NEt)Br3 (X = NEt, ethylimido)", "ωB97M-V": 9.59, "PBE0-D3(BJ)": 9.3, "r²SCAN-D4": 9.11, "B2GP-PLYP-D3(BJ)": 9.72, "CCSD(T)": 9.76}, {"member": "Ta(NtBu)Br3 (X = NtBu, tert-butylimido)", "ωB97M-V": 9.46, "PBE0-D3(BJ)": 9.16, "r²SCAN-D4": 8.96, "B2GP-PLYP-D3(BJ)": 9.57}], "agreement": {"margin": 0.05, "all methods": {"on_each_member's_sign": {"agree": 2, "disagree": 0}, "on_each_pair's_order": {"agree": 1, "disagree": 0}}, "PBE0-D3(BJ) against ωB97M-V": {"on_each_member's_sign": {"agree": 2, "disagree": 0}, "on_each_pair's_order": {"agree": 1, "disagree": 0}, "mean_difference": -0.295, "mean_absolute_difference_as_percent_of_the_mean_size": 3.1, "mean_absolute_difference_in_changes_between_members_as_percent_of_their_mean_size": 7.7}, "r²SCAN-D4 against ωB97M-V": {"on_each_member's_sign": {"agree": 2, "disagree": 0}, "on_each_pair's_order": {"agree": 1, "disagree": 0}, "mean_difference": -0.49, "mean_absolute_difference_as_percent_of_the_mean_size": 5.1, "mean_absolute_difference_in_changes_between_members_as_percent_of_their_mean_size": 15.4}, "B2GP-PLYP-D3(BJ) against ωB97M-V": {"on_each_member's_sign": {"agree": 2, "disagree": 0}, "on_each_pair's_order": {"agree": 1, "disagree": 0}, "mean_difference": 0.12, "mean_absolute_difference_as_percent_of_the_mean_size": 1.3, "mean_absolute_difference_in_changes_between_members_as_percent_of_their_mean_size": 15.4}}}, {"quantity": "the adiabatic ionisation energy, in eV", "methods_and_checks": ["Single points in PySCF, in a triple-zeta basis with diffuse functions (quadruple zeta for CCSD(T)), on ωB97X-D3(BJ) structures, with a shared spin–orbit shift and, unless the value is vertical, zero-point energy. A member may never have been made. Each ion has the lowest form that any start reached. Other isomers weren't searched for, and may lie lower. The check that follows covers only the members that are marked as within it. On 23 measured adiabatic ionisation energies of transition metals' compounds (small oxides, carbonyls, Cp compounds and three monofluorides), ωB97M-V is off by a mean of 0.22 eV (2.9%), which passes the limit of 5% that was set beforehand, as do its trends."], "members": [{"member": "Ta(NEt)Br3 (X = NEt, ethylimido)", "ωB97M-V": 9.09, "PBE0-D3(BJ)": 8.87, "r²SCAN-D4": 8.72, "B2GP-PLYP-D3(BJ)": 9.21, "CCSD(T)": 9.28}, {"member": "Ta(NtBu)Br3 (X = NtBu, tert-butylimido)", "ωB97M-V": 9.01, "PBE0-D3(BJ)": 8.78, "r²SCAN-D4": 8.62, "B2GP-PLYP-D3(BJ)": 9.11}], "agreement": {"margin": 0.05, "all methods": {"on_each_member's_sign": {"agree": 2, "disagree": 0}, "on_each_pair's_order": {"agree": 1, "disagree": 0}}, "PBE0-D3(BJ) against ωB97M-V": {"on_each_member's_sign": {"agree": 2, "disagree": 0}, "on_each_pair's_order": {"agree": 1, "disagree": 0}, "mean_difference": -0.225, "mean_absolute_difference_as_percent_of_the_mean_size": 2.5, "mean_absolute_difference_in_changes_between_members_as_percent_of_their_mean_size": 12.5}, "r²SCAN-D4 against ωB97M-V": {"on_each_member's_sign": {"agree": 2, "disagree": 0}, "on_each_pair's_order": {"agree": 1, "disagree": 0}, "mean_difference": -0.38, "mean_absolute_difference_as_percent_of_the_mean_size": 4.2, "mean_absolute_difference_in_changes_between_members_as_percent_of_their_mean_size": 25.0}, "B2GP-PLYP-D3(BJ) against ωB97M-V": {"on_each_member's_sign": {"agree": 2, "disagree": 0}, "on_each_pair's_order": {"agree": 1, "disagree": 0}, "mean_difference": 0.11, "mean_absolute_difference_as_percent_of_the_mean_size": 1.2, "mean_absolute_difference_in_changes_between_members_as_percent_of_their_mean_size": 25.0}}}, {"quantity": "the adiabatic electron affinity, in eV", "methods_and_checks": ["Single points in PySCF, in a triple-zeta basis with diffuse functions (quadruple zeta for CCSD(T)), on ωB97X-D3(BJ) structures, with a shared spin–orbit shift and, unless the value is vertical, zero-point energy. A member may never have been made. Each ion has the lowest form that any start reached. Other isomers weren't searched for, and may lie lower. The check that follows covers only the members that are marked as within it. On 36 measured adiabatic electron affinities of transition metals' compounds (mostly oxides and carbonyls, with only two halides), ωB97M-V is off by a mean of 0.20 eV (9.8%), which passes the limit of 12% that was set beforehand, as do its trends."], "members": [{"member": "Ta(NEt)Br3 (X = NEt, ethylimido)", "ωB97M-V": 1.47, "PBE0-D3(BJ)": 1.31, "r²SCAN-D4": 1.24, "B2GP-PLYP-D3(BJ)": 1.17, "CCSD(T)": 1.34}, {"member": "Ta(NtBu)Br3 (X = NtBu, tert-butylimido)", "ωB97M-V": 1.49, "PBE0-D3(BJ)": 1.32, "r²SCAN-D4": 1.26, "B2GP-PLYP-D3(BJ)": 1.18}], "agreement": {"margin": 0.05, "all methods": {"on_each_member's_sign": {"agree": 2, "disagree": 0}, "on_each_pair's_order": {"agree": 0, "disagree": 0, "too_close_to_tell": 1}}, "PBE0-D3(BJ) against ωB97M-V": {"on_each_member's_sign": {"agree": 2, "disagree": 0}, "on_each_pair's_order": {"agree": 0, "disagree": 0, "too_close_to_tell": 1}, "mean_difference": -0.165, "mean_absolute_difference_as_percent_of_the_mean_size": 11.1, "mean_absolute_difference_in_changes_between_members_as_percent_of_their_mean_size": null}, "r²SCAN-D4 against ωB97M-V": {"on_each_member's_sign": {"agree": 2, "disagree": 0}, "on_each_pair's_order": {"agree": 0, "disagree": 0, "too_close_to_tell": 1}, "mean_difference": -0.23, "mean_absolute_difference_as_percent_of_the_mean_size": 15.5, "mean_absolute_difference_in_changes_between_members_as_percent_of_their_mean_size": null}, "B2GP-PLYP-D3(BJ) against ωB97M-V": {"on_each_member's_sign": {"agree": 2, "disagree": 0}, "on_each_pair's_order": {"agree": 0, "disagree": 0, "too_close_to_tell": 1}, "mean_difference": -0.305, "mean_absolute_difference_as_percent_of_the_mean_size": 20.6, "mean_absolute_difference_in_changes_between_members_as_percent_of_their_mean_size": null}}}, {"quantity": "the peak of the total cross section for ionisation by electrons, in Å²", "methods_and_checks": ["The binary-encounter-Bethe (BEB) model, on PySCF's Hartree–Fock orbitals with its threshold moved to DFT's ionisation energy, or on G₀W₀'s levels from ωB97X-D3(BJ). Both have core potentials beyond Ne. On 1 measured peak cross section of a transition metal's compound, BEB on Hartree–Fock's levels is off by 0.30 Å² (2.0%), but that is too few to judge."], "members": [{"member": "Ta(NEt)Br3 (X = NEt, ethylimido)", "BEB on Hartree–Fock's levels": 22.4, "BEB on G₀W₀'s levels": 25.2}, {"member": "Ta(NtBu)Br3 (X = NtBu, tert-butylimido)", "BEB on Hartree–Fock's levels": 27.3, "BEB on G₀W₀'s levels": 30.8}], "agreement": {"BEB on G₀W₀'s levels against BEB on Hartree–Fock's levels": {"on_each_member's_sign": {"agree": 2, "disagree": 0}, "on_each_pair's_order": {"agree": 1, "disagree": 0}, "mean_difference": 3.15, "mean_absolute_difference_as_percent_of_the_mean_size": 12.7, "mean_absolute_difference_in_changes_between_members_as_percent_of_their_mean_size": 14.3}}}, {"quantity": "the mean static electronic polarisability, in Å³", "methods_and_checks": ["ωB97M-V without its VV10 term, in PySCF, with all electrons in x2c-TZVPPall and diffuse functions. The polarisability is the electronic part alone, from the dipole in small static fields. The check that follows covers only the members that are marked as within it. On 16 measured polarisabilities (of hydrides, halides, three metallocenes and OsO4), ωB97M-V is off by a mean of 0.31 Å³ (3.6%), which passes the limit of 6% that was set beforehand, as do its trends."], "members": [{"member": "Ta(NEt)Br3 (X = NEt, ethylimido)", "ωB97M-V": 20.8}, {"member": "Ta(NtBu)Br3 (X = NtBu, tert-butylimido)", "ωB97M-V": 24.4}]}]}